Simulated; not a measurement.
{"formula": "Sr3CuAg2", "space_group": "Pnma", "property": "electric field gradients and quadrupole couplings", "method": {"name": "r²SCAN", "program": "dft", "known_error": "In our tests on 74 crystals, 83 quadrupole couplings of various elements lay typically 10% from the measured ones, and within 25% four times in five, though small ones can be far off."}, "notes": ["The gradients are for atoms at rest. Vzz is the tensor's principal value of largest size. A coupling is the size of eQVzz/h, for the isotope's tabulated quadrupole moment Q (Stone, IAEA, INDC(NDS)-0833, 2021). A site's number counts its element's sites in the structure's order."], "caution": "Some of these results are doubtful; see the notes after them.", "structure": {"cell": {"a": 12.767, "b": 4.53, "c": 12.839}, "sites": [["Sr", "4c", 0.0555, 0.25, 0.128], ["Sr", "4c", 0.216, 0.25, 0.8034], ["Sr", "4c", 0.3833, 0.25, 0.0579], ["Cu", "4c", 0.124, 0.25, 0.3736], ["Ag", "4c", 0.2978, 0.25, 0.492], ["Ag", "4c", 0.4723, 0.25, 0.8164]], "relaxed_in": "r²SCAN", "starting_structure": "a calculated one from the Alexandria database"}, "values": {"sites": {"Sr1": {"Vzz_1e21_V_per_m2": -2.26, "asymmetry": 0.92, "isotope": "87Sr", "quadrupole_coupling_size_MHz": 16.7, "highest_NQR_line_MHz": 2.58}, "Sr2": {"Vzz_1e21_V_per_m2": 2.91, "asymmetry": 0.43, "isotope": "87Sr", "quadrupole_coupling_size_MHz": 21.5, "highest_NQR_line_MHz": 3.53}, "Sr3": {"Vzz_1e21_V_per_m2": 3.27, "asymmetry": 0.19, "isotope": "87Sr", "quadrupole_coupling_size_MHz": 24.1, "highest_NQR_line_MHz": 4.0}, "Cu": {"Vzz_1e21_V_per_m2": 3.78, "asymmetry": 0.05, "Vzz_axis": "at 88° to its shortest bond (to Ag)", "isotope": "63Cu", "quadrupole_coupling_size_MHz": 20.1, "highest_NQR_line_MHz": 10.1}, "Ag1": {"Vzz_1e21_V_per_m2": -5.52, "asymmetry": 0.67}, "Ag2": {"Vzz_1e21_V_per_m2": 7.34, "asymmetry": 0.65}}}, "ground_state": {"method": "r²SCAN", "program": "dft", "energy_above_hull_meV_per_atom": 25, "magnetic_order": "none"}, "notes_on_the_results": {"notes": ["Among the atoms of Cu, Vzz lies along 2 different directions.", "By Löwdin's projections, Cu's d orbitals hold 9.80 electrons, and dxy + dx²−y² − (dxz + dyz)/2 − dz² is 0.00, with z along the axis of Vzz. These counts move charge from anions to cations, so they compare only between sites with like neighbours, and to about 0.03 electron. A positive imbalance makes Vzz more positive, but uneven p orbitals, which aren't counted, often outweigh it.", "At Sr1, Sr2, Sr3, Ag1 and Ag2, a coarser mesh of k-points may change the gradient by up to a quarter, or by 0.04 × 10²¹ V/m² where it is small.", "Where the asymmetry is near 1, Vzz's sign and axis say little."]}, "run_times": {"this_property": ["r²SCAN single point with electric field gradients, 2 runs (24 atoms): 33 s (264 k-points) and 40 s (126 k-points) on 16 vCPUs.", "r²SCAN single point (24 atoms, 126 k-points): 30 s on 16 vCPUs (AMD EPYC).", "Together these used 27 vCPU-minutes."]}}